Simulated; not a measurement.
{"material": "Si₀.₃₁₂₅Ge₀.₆₈₇₅/Si₀.₅Ge₀.₅ on Si₀.₅Ge₀.₅(001)", "family": "junctions of silicon, germanium and tin", "design": {"substrate": "Si0.5Ge0.5", "face": "001", "first": "Si0.3125Ge0.6875", "second": "Si0.5Ge0.5"}, "junction": "Si₀.₃₁₂₅Ge₀.₆₈₇₅/Si₀.₅Ge₀.₅ on Si₀.₅Ge₀.₅(001)", "substrate": "Si0.5Ge0.5", "face": "001", "method": "VASP. Each layer is strained to the substrate's lattice and relaxed in r²SCAN+rVV10. Its band edges are HSE06's, plus the shift that spin–orbit coupling gives the valence edge in r²SCAN. A superlattice of the two, relaxed in r²SCAN, lines them up. An alloy's conduction edge is the centre of its lowest unfolded valley. Its valence edge comes from the centre of its cell's three top levels, split again by the standard three-band formula, with its parents' calculated splitting under this strain and the cell's own strength of spin–orbit coupling.", "check_against_measurements": {"summary": "Against 19 measured junctions on (001), the barrier for holes missed by 0.10 eV on average, which passed narrowly. Most were measured by only one laboratory each, 17 have pure silicon as one side, and only three differ in tin, by up to 10%. The four barriers for electrons all join silicon to alloys with at most 35% germanium, so those in germanium-rich or tin alloys are unchecked, as are junctions of germanium with its tin alloys, the (110) face and the gaps.", "properties": {"barrier for holes": {"bar": "met", "least_change_taken_as_resolved": "0.2 eV"}, "barrier for electrons": {"bar": "missed, with only four measured junctions against the six needed, though those were 0.05 eV off on average", "least_change_taken_as_resolved": "0.2 eV"}}}, "limits": "The atoms are at rest and the interfaces abrupt. Each layer is taken as coherent and uniform, whether or not it could be grown so. This method's gaps are mostly too small, by up to about 0.3 eV in cubic III–V compounds, 0.5 in cubic II–VI ones and 0.9 in ZnO, so it can close a narrow gap that is really open. Against the centre of the top levels in cells of 256 atoms, in r²SCAN without spin–orbit coupling, an alloy's valence edge was mostly within 0.04 eV, but up to 0.12 too low in alloys of very unlike anions, whose highest, partly localised level lay up to 0.18 above it. The small cell also mixes the valleys, so the conduction edge can lie 0.3 eV above the cell's lowest level, and is then uncertain by about 0.1.", "definition": "A barrier is the step in energy that a carrier meets in passing from the first layer into the second, as the mean of the superlattice's two interfaces. For electrons it is the second layer's conduction edge less the first's, and for holes the first layer's valence edge less the second's.", "barriers_eV": {"HSE06": {"electrons": -0.121, "holes": 0.182}, "HSE06 with spin–orbit coupling": {"electrons": -0.121, "holes": 0.197}}, "alignment_as_calculated": "of type II, with electrons in the second layer and holes in the first, whose edges lie 0.77 eV apart, though its smaller barrier is near enough to zero for the method's error to change the type", "first_layer": {"material": "Si0.3125Ge0.6875", "cell": "one special quasirandom structure of 32 atoms", "unstrained_a_by_Vegards_law_A": 5.582, "mean_strain_in_plane_percent": -0.73, "strain_along_growth_axis_percent": 0.33, "mean_tensile_stress_in_plane_GPa": -1.0, "mean_bond_lengths_A": {"Ge–Ge": 2.433, "Si–Ge": 2.393, "Si–Si": 2.356}, "band_gap_eV": {"HSE06": 0.965, "HSE06 with spin–orbit coupling": 0.892}, "HSE06_valleys_above_conduction_edge_eV": {"Δ": [0.0, 0.0, 0.07], "X": [0.1, 0.11, 0.15], "L": [0.24, 0.24, 0.25, 0.24], "Γ": [1.0]}, "splitting_of_top_two_valence_bands_from_its_parents_under_this_strain_eV": 0.06, "small_cells_own_highest_level_above_the_valence_edge_eV": -0.001, "structure_before_relaxing": {"cell_A": [[7.836, 0.0, 0.0], [0.0, 7.836, 0.0], [0.0, 0.0, 11.242]], "symbols": ["Si", "Si", "Ge", "Ge", "Si", "Ge", "Si", "Si", "Si", "Ge", "Ge", "Ge", "Ge", "Ge", "Si", "Ge", "Ge", "Ge", "Ge", "Si", "Ge", "Ge", "Ge", "Ge", "Ge", "Ge", "Ge", "Ge", "Ge", "Ge", "Si", "Si"], "positions_A": [[0.0, 0.0, 0.703], [1.959, 0.0, 2.108], [1.959, 1.959, 3.513], [0.0, 1.959, 4.918], [0.0, 0.0, 6.323], [1.959, 0.0, 7.729], [1.959, 1.959, 9.134], [0.0, 1.959, 10.539], [0.0, 3.918, 0.703], [1.959, 3.918, 2.108], [1.959, 5.877, 3.513], [0.0, 5.877, 4.918], [0.0, 3.918, 6.323], [1.959, 3.918, 7.729], [1.959, 5.877, 9.134], [0.0, 5.877, 10.539], [3.918, 0.0, 0.703], [5.877, 0.0, 2.108], [5.877, 1.959, 3.513], [3.918, 1.959, 4.918], [3.918, 0.0, 6.323], [5.877, 0.0, 7.729], [5.877, 1.959, 9.134], [3.918, 1.959, 10.539], [3.918, 3.918, 0.703], [5.877, 3.918, 2.108], [5.877, 5.877, 3.513], [3.918, 5.877, 4.918], [3.918, 3.918, 6.323], [5.877, 3.918, 7.729], [5.877, 5.877, 9.134], [3.918, 5.877, 10.539]]}, "structure_after_relaxing": {"cell_A": [[7.836, 0.0, 0.0], [0.0, 7.836, 0.0], [0.0, 0.0, 11.2]], "symbols": ["Si", "Si", "Ge", "Ge", "Si", "Ge", "Si", "Si", "Si", "Ge", "Ge", "Ge", "Ge", "Ge", "Si", "Ge", "Ge", "Ge", "Ge", "Si", "Ge", "Ge", "Ge", "Ge", "Ge", "Ge", "Ge", "Ge", "Ge", "Ge", "Si", "Si"], "positions_A": [[0.029, 0.024, 0.688], [1.937, 0.002, 2.067], [1.977, 1.929, 3.488], [0.003, 1.93, 4.929], [0.004, -0.006, 6.326], [1.932, 0.003, 7.735], [1.924, 1.954, 9.127], [0.03, 1.955, 10.527], [0.006, 3.893, 0.667], [1.932, 3.917, 2.071], [1.943, 5.907, 3.463], [0.01, 5.909, 4.923], [0.008, 3.927, 6.321], [1.959, 3.915, 7.759], [1.976, 5.882, 9.121], [0.005, 5.88, 10.506], [3.888, -0.03, 0.683], [5.901, 0.005, 2.061], [5.857, 1.955, 3.511], [3.912, 1.954, 4.894], [3.913, 0.026, 6.302], [5.902, -0.024, 7.711], [5.915, 1.95, 9.133], [3.889, 1.95, 10.478], [3.915, 3.948, 0.659], [5.906, 3.912, 2.065], [5.894, 5.881, 3.487], [3.909, 5.881, 4.887], [3.908, 3.891, 6.296], [5.875, 3.942, 7.735], [5.86, 5.886, 9.127], [3.914, 5.887, 10.457]]}}, "second_layer": {"material": "Si0.5Ge0.5", "cell": "one special quasirandom structure of 32 atoms", "unstrained_a_by_Vegards_law_A": 5.541, "mean_strain_in_plane_percent": 0.0, "strain_along_growth_axis_percent": -0.26, "mean_tensile_stress_in_plane_GPa": 0.2, "mean_bond_lengths_A": {"Ge–Ge": 2.439, "Si–Ge": 2.396, "Si–Si": 2.359}, "band_gap_eV": {"HSE06": 1.027, "HSE06 with spin–orbit coupling": 0.968}, "HSE06_valleys_above_conduction_edge_eV": {"Δ": [0.06, 0.06, 0.0], "X": [0.2, 0.2, 0.13], "L": [0.46, 0.46, 0.46, 0.46], "Γ": [1.49]}, "splitting_of_top_two_valence_bands_from_its_parents_under_this_strain_eV": 0.0, "small_cells_own_highest_level_above_the_valence_edge_eV": 0.003, "structure_before_relaxing": {"cell_A": [[7.836, 0.0, 0.0], [0.0, 7.836, 0.0], [0.0, 0.0, 11.082]], "symbols": ["Ge", "Si", "Ge", "Ge", "Ge", "Ge", "Si", "Ge", "Si", "Si", "Si", "Ge", "Si", "Ge", "Ge", "Ge", "Ge", "Si", "Si", "Si", "Ge", "Ge", "Ge", "Si", "Si", "Si", "Ge", "Si", "Si", "Ge", "Si", "Si"], "positions_A": [[0.0, 0.0, 0.693], [1.959, 0.0, 2.078], [1.959, 1.959, 3.463], [0.0, 1.959, 4.848], [0.0, 0.0, 6.234], [1.959, 0.0, 7.619], [1.959, 1.959, 9.004], [0.0, 1.959, 10.389], [0.0, 3.918, 0.693], [1.959, 3.918, 2.078], [1.959, 5.877, 3.463], [0.0, 5.877, 4.848], [0.0, 3.918, 6.234], [1.959, 3.918, 7.619], [1.959, 5.877, 9.004], [0.0, 5.877, 10.389], [3.918, 0.0, 0.693], [5.877, 0.0, 2.078], [5.877, 1.959, 3.463], [3.918, 1.959, 4.848], [3.918, 0.0, 6.234], [5.877, 0.0, 7.619], [5.877, 1.959, 9.004], [3.918, 1.959, 10.389], [3.918, 3.918, 0.693], [5.877, 3.918, 2.078], [5.877, 5.877, 3.463], [3.918, 5.877, 4.848], [3.918, 3.918, 6.234], [5.877, 3.918, 7.619], [5.877, 5.877, 9.004], [3.918, 5.877, 10.389]]}, "structure_after_relaxing": {"cell_A": [[7.836, 0.0, 0.0], [0.0, 7.836, 0.0], [0.0, 0.0, 11.053]], "symbols": ["Ge", "Si", "Ge", "Ge", "Ge", "Ge", "Si", "Ge", "Si", "Si", "Si", "Ge", "Si", "Ge", "Ge", "Ge", "Ge", "Si", "Si", "Si", "Ge", "Ge", "Ge", "Si", "Si", "Si", "Ge", "Si", "Si", "Ge", "Si", "Si"], "positions_A": [[0.0, -0.0, 0.748], [1.976, -0.028, 2.099], [1.989, 1.974, 3.428], [-0.031, 1.99, 4.814], [-0.0, 0.0, 6.221], [1.977, 0.031, 7.628], [1.989, 1.977, 9.006], [0.031, 1.989, 10.385], [0.0, 3.918, 0.743], [1.973, 3.946, 2.046], [1.99, 5.862, 3.428], [0.031, 5.846, 4.814], [-0.0, 3.918, 6.218], [1.974, 3.888, 7.569], [1.989, 5.86, 9.006], [-0.031, 5.847, 10.385], [3.918, 0.0, 0.689], [5.86, 0.028, 2.099], [5.847, 1.974, 3.428], [3.946, 1.989, 4.813], [3.918, -0.0, 6.162], [5.859, -0.031, 7.628], [5.848, 1.976, 9.006], [3.89, 1.989, 10.383], [3.918, 3.918, 0.689], [5.863, 3.89, 2.046], [5.847, 5.862, 3.428], [3.89, 5.847, 4.813], [3.918, 3.918, 6.164], [5.862, 3.948, 7.569], [5.847, 5.859, 9.006], [3.946, 5.847, 10.383]]}}, "superlattice_before_relaxing": {"cell_A": [[7.836, 0.0, 0.0], [0.0, 7.836, 0.0], [0.0, 0.0, 33.38]], "symbols": ["Si", "Si", "Ge", "Ge", "Si", "Ge", "Si", "Si", "Si", "Ge", "Ge", "Ge", "Ge", "Ge", "Si", "Ge", "Ge", "Ge", "Ge", "Si", "Ge", "Ge", "Ge", "Ge", "Ge", "Ge", "Ge", "Ge", "Ge", "Ge", "Si", "Si", "Si", "Si", "Ge", "Ge", "Si", "Ge", "Ge", "Ge", "Ge", "Ge", "Ge", "Si", "Ge", "Ge", "Ge", "Ge", "Ge", "Si", "Ge", "Ge", "Ge", "Ge", "Si", "Ge", "Si", "Si", "Si", "Ge", "Si", "Ge", "Ge", "Ge", "Ge", "Si", "Si", "Si", "Ge", "Ge", "Ge", "Si", "Si", "Si", "Ge", "Si", "Si", "Ge", "Si", "Si", "Ge", "Si", "Ge", "Ge", "Si", "Si", "Si", "Ge", "Ge", "Si", "Si", "Si", "Si", "Si", "Ge", "Si"], "positions_A": [[0.029, 0.024, 0.688], [1.937, 0.002, 2.067], [1.977, 1.929, 3.488], [0.003, 1.93, 4.929], [0.004, 7.83, 6.326], [1.932, 0.003, 7.735], [1.924, 1.954, 9.127], [0.03, 1.955, 10.527], [0.006, 3.893, 0.667], [1.932, 3.917, 2.071], [1.943, 5.907, 3.463], [0.01, 5.909, 4.923], [0.008, 3.927, 6.321], [1.959, 3.915, 7.759], [1.976, 5.882, 9.121], [0.005, 5.88, 10.506], [3.888, 7.806, 0.683], [5.901, 0.005, 2.061], [5.857, 1.955, 3.511], [3.912, 1.954, 4.894], [3.913, 0.026, 6.302], [5.902, 7.813, 7.711], [5.915, 1.95, 9.133], [3.889, 1.95, 10.478], [3.915, 3.948, 0.659], [5.906, 3.912, 2.065], [5.894, 5.881, 3.487], [3.909, 5.881, 4.887], [3.908, 3.891, 6.296], [5.875, 3.942, 7.735], [5.86, 5.886, 9.127], [3.914, 5.887, 10.457], [0.029, 0.024, 11.889], [1.937, 0.002, 13.267], [1.977, 1.929, 14.689], [0.003, 1.93, 16.13], [0.006, 3.893, 11.867], [1.932, 3.917, 13.272], [1.943, 5.907, 14.664], [0.01, 5.909, 16.124], [3.888, 7.806, 11.884], [5.901, 0.005, 13.261], [5.857, 1.955, 14.712], [3.912, 1.954, 16.095], [3.915, 3.948, 11.86], [5.906, 3.912, 13.266], [5.894, 5.881, 14.688], [3.909, 5.881, 16.088], [0.0, 7.836, 17.549], [1.976, 7.808, 18.9], [1.989, 1.974, 20.228], [7.806, 1.99, 21.615], [7.836, 0.0, 23.021], [1.977, 0.031, 24.429], [1.989, 1.977, 25.807], [0.031, 1.989, 27.185], [0.0, 3.918, 17.543], [1.973, 3.946, 18.847], [1.99, 5.862, 20.229], [0.031, 5.846, 21.615], [0.0, 3.918, 23.018], [1.974, 3.888, 24.37], [1.989, 5.86, 25.807], [7.805, 5.847, 27.185], [3.918, 0.0, 17.49], [5.86, 0.028, 18.9], [5.847, 1.974, 20.229], [3.946, 1.989, 21.614], [3.918, 0.0, 22.962], [5.859, 7.806, 24.429], [5.848, 1.976, 25.807], [3.89, 1.989, 27.183], [3.918, 3.918, 17.49], [5.863, 3.89, 18.847], [5.847, 5.862, 20.228], [3.89, 5.847, 21.614], [3.918, 3.918, 22.965], [5.862, 3.948, 24.37], [5.847, 5.859, 25.807], [3.946, 5.847, 27.183], [0.0, 7.836, 28.601], [1.976, 7.808, 29.952], [1.989, 1.974, 31.281], [7.806, 1.99, 32.668], [0.0, 3.918, 28.596], [1.973, 3.946, 29.899], [1.99, 5.862, 31.281], [0.031, 5.846, 32.668], [3.918, 0.0, 28.542], [5.86, 0.028, 29.952], [5.847, 1.974, 31.281], [3.946, 1.989, 32.667], [3.918, 3.918, 28.543], [5.863, 3.89, 29.899], [5.847, 5.862, 31.281], [3.89, 5.847, 32.667]]}, "superlattice_after_relaxing": {"cell_A": [[7.836, 0.0, 0.0], [0.0, 7.836, 0.0], [0.0, 0.0, 33.38]], "symbols": ["Si", "Si", "Ge", "Ge", "Si", "Ge", "Si", "Si", "Si", "Ge", "Ge", "Ge", "Ge", "Ge", "Si", "Ge", "Ge", "Ge", "Ge", "Si", "Ge", "Ge", "Ge", "Ge", "Ge", "Ge", "Ge", "Ge", "Ge", "Ge", "Si", "Si", "Si", "Si", "Ge", "Ge", "Si", "Ge", "Ge", "Ge", "Ge", "Ge", "Ge", "Si", "Ge", "Ge", "Ge", "Ge", "Ge", "Si", "Ge", "Ge", "Ge", "Ge", "Si", "Ge", "Si", "Si", "Si", "Ge", "Si", "Ge", "Ge", "Ge", "Ge", "Si", "Si", "Si", "Ge", "Ge", "Ge", "Si", "Si", "Si", "Ge", "Si", "Si", "Ge", "Si", "Si", "Ge", "Si", "Ge", "Ge", "Si", "Si", "Si", "Ge", "Ge", "Si", "Si", "Si", "Si", "Si", "Ge", "Si"], "positions_A": [[0.025, 0.009, 0.696], [1.946, 0.015, 2.052], [1.977, 1.926, 3.493], [0.002, 1.928, 4.93], [0.006, 7.827, 6.322], [1.93, 0.003, 7.735], [1.922, 1.951, 9.13], [0.032, 1.952, 10.533], [0.0, 3.91, 0.683], [1.938, 3.903, 2.066], [1.953, 5.91, 3.443], [0.014, 5.911, 4.909], [0.01, 3.93, 6.317], [1.958, 3.914, 7.763], [1.976, 5.884, 9.124], [0.005, 5.883, 10.511], [3.89, 7.839, 0.645], [5.891, 0.001, 2.054], [5.857, 1.953, 3.508], [3.914, 1.953, 4.896], [3.912, 0.028, 6.305], [5.905, 7.811, 7.71], [5.917, 1.948, 9.136], [3.887, 1.945, 10.482], [3.918, 3.917, 0.644], [5.898, 3.918, 2.071], [5.882, 5.884, 3.491], [3.903, 5.882, 4.892], [3.907, 3.89, 6.299], [5.877, 3.943, 7.737], [5.861, 5.889, 9.129], [3.914, 5.891, 10.459], [0.031, 0.024, 11.901], [1.934, -0.004, 13.287], [1.981, 1.939, 14.687], [0.011, 1.979, 16.126], [0.007, 3.893, 11.867], [1.935, 3.923, 13.268], [1.94, 5.898, 14.686], [-0.003, 5.857, 16.145], [3.887, 7.804, 11.898], [5.904, 0.008, 13.278], [5.855, 1.967, 14.721], [3.906, 1.978, 16.104], [3.914, 3.95, 11.853], [5.903, 3.911, 13.258], [5.896, 5.87, 14.689], [3.921, 5.857, 16.097], [-0.001, 7.841, 17.557], [1.976, 7.818, 18.902], [1.988, 1.976, 20.236], [7.802, 1.991, 21.616], [7.836, -0.003, 23.018], [1.978, 0.03, 24.429], [1.991, 1.979, 25.808], [0.031, 1.993, 27.184], [0.006, 3.913, 17.529], [1.974, 3.935, 18.839], [1.992, 5.859, 20.215], [0.033, 5.844, 21.606], [0.0, 3.92, 23.016], [1.975, 3.888, 24.367], [1.99, 5.858, 25.808], [7.804, 5.844, 27.184], [3.918, 0.026, 17.499], [5.86, 0.027, 18.903], [5.848, 1.978, 20.223], [3.949, 1.991, 21.611], [3.919, -0.001, 22.958], [5.859, 7.804, 24.428], [5.846, 1.977, 25.806], [3.891, 1.992, 27.189], [3.912, 3.893, 17.475], [5.862, 3.888, 18.829], [5.845, 5.857, 20.221], [3.889, 5.845, 21.606], [3.918, 3.919, 22.961], [5.861, 3.951, 24.367], [5.845, 5.858, 25.807], [3.947, 5.844, 27.188], [-0.0, 7.836, 28.591], [1.971, 7.805, 29.942], [1.983, 1.967, 31.269], [7.815, 1.959, 32.68], [-0.002, 3.919, 28.599], [1.968, 3.95, 29.905], [1.98, 5.869, 31.285], [0.03, 5.877, 32.696], [3.918, -0.001, 28.541], [5.865, 0.029, 29.943], [5.854, 1.961, 31.288], [3.937, 1.963, 32.646], [3.92, 3.919, 28.556], [5.868, 3.89, 29.916], [5.856, 5.876, 31.284], [3.891, 5.874, 32.65]]}, "run_times": ["r²SCAN+rVV10 relaxation of a strained layer in VASP, 2 runs (32 atoms): 937 to 1,925 s each on 16 vCPUs (AMD EPYC, Intel Xeon).", "r²SCAN and HSE06 levels of a strained layer in VASP, 2 runs (32 atoms): 923 to 2,504 s each on 16 vCPUs (AMD EPYC).", "r²SCAN levels of a strained layer, without and with spin–orbit coupling, in VASP, 2 runs (32 atoms): 665 to 814 s each on 16 vCPUs (AMD EPYC, Intel Xeon).", "r²SCAN relaxation of the superlattice in VASP, 2 runs (96 atoms): 566 to 5,052 s each on 60 vCPUs (AMD EPYC)."]}